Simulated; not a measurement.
{"formula": "V2Te2O9", "space_group": "P2_1/c", "property": "point defect", "of": {"defect": "interstitial O"}, "method": {"name": "HSE06 supercell at one k-point, with the atoms held where r²SCAN left them after a search in PBEsol, and corrected for its size", "program": "VASP 6.6.1, with our DFT code for the band gap and the permittivities, and pydefect 0.10.1 for the correction"}, "notes": ["Charges from +4 to −2 were calculated, in a supercell of 104 atoms whose images lie 12.0 Å apart. There, at one mean-value k-point, away from Γ, VASP relaxed 25 defect structures with PBEsol, and then, with r²SCAN, the best at each charge that the defect held. A relaxation stops, often at its first step in the second functional, once it is predicted to gain under 4 meV more in the first or 8 meV in the second, and that gain is counted. One that runs out of steps may have up to 50 meV left. The size correction (after Kumagai and Oba) uses a static permittivity of 14 to 22 by axis.", "VASP then ran HSE06 on seven of the defect's structures and on the perfect cell, with the atoms held. Those are the states that were stable in r²SCAN or might become so, and the hybrid hasn't tested any other charge. The valence-band top is the perfect cell's highest level, moved by r²SCAN's step from its k-point to the true top, and the gap of 3.2 eV is HSE06's by our DFT code. These values leave out spin–orbit coupling, which hardly changes the ground state's gap.", "Each charge's spin was chosen at a k-point that splits degenerate levels, and in PBEsol unless another came close there, so a higher one may be the true one. Only its likeliest places were calculated, so a lower one may have been missed. Only the nearest neighbours are listed, so longer bonds may be left out.", "The remaining notes are on the crystal's structure and ground state.", "In our tests on thirteen oxides of pentavalent V, the gap in r²SCAN was from 13% narrower than the measured one to 30% wider, and more often wider."], "caution": "Some of these results are doubtful; see the notes after them.", "values": {"host_band_gap_eV": 3.23, "stable_charges": [4, 3, 2, 0, -2], "transition_levels": [{"charges": "+4/+3", "above_valence_band_eV": 0.64, "below_conduction_band_eV": 2.59}, {"charges": "+3/+2", "above_valence_band_eV": 0.66, "below_conduction_band_eV": 2.57}, {"charges": "+2/0", "above_valence_band_eV": 1.25, "below_conduction_band_eV": 1.99}, {"charges": "0/-2", "above_valence_band_eV": 2.62, "below_conduction_band_eV": 0.61}]}, "structure": {"cell": {"a": 7.23, "b": 9.583, "c": 10.112, "beta": 93.96}, "sites": [["V", "4e", -0.0012, 0.249, 0.0397], ["V", "4e", 0.2915, 0.537, 0.2645], ["Te", "4e", 0.1377, 0.0205, 0.2881], ["Te", "4e", 0.4565, 0.2207, 0.5623], ["O", "4e", 0.0727, 0.6378, 0.57], ["O", "4e", 0.0611, 0.6394, 0.3058], ["O", "4e", 0.0951, 0.0601, 0.6739], ["O", "4e", 0.1695, 0.1512, 0.4292], ["O", "4e", 0.1906, 0.6417, 0.9498], ["O", "4e", 0.2435, 0.1963, 0.125], ["O", "4e", 0.3472, 0.0422, 0.8983], ["O", "4e", 0.4081, 0.7024, 0.2802], ["O", "4e", 0.4452, 0.0418, 0.6433]], "relaxed_in": "r²SCAN", "starting_structure": "a measured one from the Crystallography Open Database"}, "ground_state": {"method": "r²SCAN", "program": "our DFT code", "energy_above_hull_meV_per_atom": 0, "magnetic_order": "none"}, "notes_on_the_results": {"notes": ["As the Fermi level rises through the gap, the defect's charge goes from +4 to +3, then +2, then 0, then −2. (+4/+3) lies 0.64 eV above the valence-band top and 2.59 eV below the conduction-band bottom. (+3/+2) lies 0.66 eV above the valence-band top and 2.57 eV below the conduction-band bottom. (+2/0) lies 1.25 eV above the valence-band top and 1.99 eV below the conduction-band bottom. It takes more than one electron at once (negative U), and there the charge +1 lies 0.57 eV higher. (0/−2) lies 2.62 eV above the valence-band top and 0.61 eV below the conduction-band bottom. It takes more than one electron at once (negative U), and there the charge −1 lies 1.05 eV higher.", "Counting from the valence-band top, the study from r²SCAN's energies, in the same gap, has (+4/+2) at 0.61 eV; (+2/0) at 1.17 eV; (0/−2) at 2.43 eV.", "At a charge of −2, it has 1 Te at 1.88 Å and 1 V at 1.99 Å, and one O atom has moved 1.1 Å away from it. At a charge of 0, it has 1 O at 1.41 Å, and one O atom has moved 0.7 Å away from it. At a charge of +2, with two unpaired electrons and 95% of the atoms' spin on two O, it has 1 O at 1.21 Å, and one V atom has moved 1.1 Å away from it. At a charge of +3, with one unpaired electron and 76% of the atoms' spin on two O, it has 2 O at 1.32 to 1.37 Å. At a charge of +4, it has 2 O at 1.42 Å, and 2 O atoms have moved 0.8 to 1.0 Å off their sites.", "At a charge of +3, HSE06 leaves a force of 1.7 eV/Å, net of any in the perfect cell, on an atom, so that state might gain up to some tenths of an eV by relaxing.", "At a charge of +4 at least one starting structure didn't settle, or rearranged the whole cell, and is left out. Not every starting structure settled in the search for a distortion that traps a hole at a charge of −2, so a lower state at a charge of −1 may have been missed.", "The charge +3 is stable by only 0.01 eV, which is within this method's error, so it may not be stable at all. In such a compound of V, HSE06's gap may be too wide as well as too narrow, and the levels' depths err with it."], "on_the_method": {"known_error": "This sort of defect wasn't checked systematically, but donors' levels deeper than 0.1 eV were 0.3 eV from measured ones on average, and anion vacancies' 0.5 eV."}}, "run_times": {"this_property": ["Our DFT code, r²SCAN single point (52 atoms, 16 k-points): 13 s on 16 vCPUs (AMD EPYC).", "Our DFT code, HSE06 single point with band energies (52 atoms, 16 k-points, bands at 3 k-points): 6.9 min on 32 vCPUs (AMD EPYC).", "Our DFT code, r²SCAN single point with band energies (52 atoms, 36 k-points, bands at 4 k-points): 22 s on 16 vCPUs (AMD EPYC).", "Our DFT code, r²SCAN DFPT Γ-point phonons, permittivity and Born charges with their ground state (52 atoms, 24 k-points, further k-points of its own for the field's response): 5.8 min on 16 vCPUs (AMD EPYC).", "pydefect, finite-size charge corrections, 49 runs: 2 to 9 s each on 4 vCPUs, summing to 2.3 min.", "Its runs, timed or not, include those on the perfect crystal, and the semilocal search for the defect's structures."]}}